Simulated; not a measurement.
{"title": "Diffusion of Mg through RuTi, by Ti vacancies", "series": ["Guests in RuTi, on the Ti site", "Mg in intermetallic compounds, on a host atom's site"], "method": "Plane-wave PAW DFT in our DFT code, in a neutral periodic cell of the ideal crystal, of fixed size, at 0 K, with no zero-point energy or spin–orbit coupling. The learned potential PET-OMat-S 1.0 proposed starting structures, and gives none of the values. r²SCAN relaxed them with quicker settings: a 2×2×2 k-mesh, a smearing of 0.2 eV, coarser grids, larger cores for a host's late metals, and plane waves that fade out around 390 eV. r²SCAN's energies are single points at those structures, on a 5×5×5 mesh (interpolated from a coarser one) with that cutoff at 450 eV and a search for lower electronic and magnetic states, and are extrapolated from a smearing of 0.1 eV to none. PBEsol, RPBE and optB86b-vdW gave single points on the coarse mesh, with spin only where r²SCAN has moments and with those structures stretched to each one's own lattice, and take r²SCAN's correction for the mesh.", "search": "The potential found 10 forms and tried 56 paths between them. r²SCAN then made 10 relaxations, screened the saddles that could matter by single points, and made 2 climbing-image elastic bands, from bent starts. No saddle's vibrations were calculated. The search allows one vacancy, within 5.6 Å of the guest, and at most one host atom on a wrong site, so it leaves out clusters of vacancies. This is diffusion through the perfect lattice, while in a real film grain boundaries are often much faster.", "definitions": "The migration barrier is the highest saddle of the lowest path found on which the guest can travel without end, over the defect's lowest form. The pair has to travel as a whole, so the vacancy must also get round the guest, or leave it and come back. A binding energy is positive where the two attract. The activation energies are the highest saddle over the lone guest on its site, with and without the cost of making the vacancy, and hold at low temperature while few guests are paired. But where a vacancy costs less than the binding energy, most guests on these sites are paired in equilibrium, so the one with equilibrium vacancies counts from the pair, and equals the migration barrier. Clusters aren't allowed for. A guest that prefers another sort of site has to pay that difference too. A removed host atom goes to a reservoir at either of two limits. Each is where the host meets that pure element (hexagonal close-packed Ru; hexagonal close-packed Ti) or, if that comes first, where the other element's vacancies cost nothing. Each method has its own limits, which are named as in r²SCAN. These are outer bounds, which ignore antisites, the host's other compounds and any that the guest would form. A relaxation volume is by how much the defect would swell a free crystal, and directions are on the conventional cell's three axes.", "known_errors": "Against measurements, the main method's activation energies with equilibrium vacancies, taken at a pure element's chemical potential or midway between the two and not at these records' narrower limits, were 51% off on average (2.25 eV, and at worst 101% too high, for Mo in MoSi₂) for 10 cases in TiC, ZrC, NbC, NiAl, MoSi₂, TiSi₂, CoSi₂ and TiN, and 9 were too high. That misses our mark for the values. The other functionals erred alike. The cell's size and the search's limits explain a part. The rest, which wasn't tested, is probably that real samples are off stoichiometry, and diffuse by clusters of defects or along boundaries. So diffusion in a real film may be many decades faster. The barrier wasn't checked apart from the other terms. In tests, a final mesh 1.6 times as dense moved 9 barriers by 0.01 eV on average (0.4% of their size, and 0.03 eV at most), and 21 vacancies' formation energies by 0.03 eV on average (1.4% of their size, and 0.13 eV at most). Cells of twice the size moved 14 barriers by 0.09 eV on average (3.0% of their size, and 0.39 eV at most), and 12 vacancies' formation energies by 0.07 eV on average (2.3% of their size, and 0.29 eV at most). VASP in our DFT code's place moved 7 barriers by 0.01 eV on average (0.3% of their size, and 0.02 eV at most), and 4 vacancies' formation energies by 0.01 eV on average (0.3% of their size, and 0.02 eV at most). The search can miss a lower path or form. Of 53 routes that a test searched again, twice as hard and with other potentials, 4 ended with a saddle or a resting form over 0.1 eV lower, and 2 with one that much higher, by up to 23% of the barrier. Binding energies are less sure in proportion. The denser mesh moved 7 of them by 0.03 eV on average (9% of their size, and 0.06 eV at most), and the larger cells moved 10 by 0.04 eV (10%, and 0.14 eV at most).", "doubts": ["Some of these results are doubtful; see the notes after them."], "host": {"name": "RuTi", "structure": "CsCl type", "space_group": "Pm-3m (221)", "r²SCAN lattice constants, Å": [3.066, 3.066, 3.066], "r²SCAN bulk modulus, GPa": 229, "supercell": "108 sites, at least 13.01 Å from their images", "formation energy, eV per atom": {"r²SCAN": -0.85, "PBEsol": -0.75, "RPBE": -0.74, "optB86b-vdW": -0.76}, "r²SCAN mean Bader charges, e": {"Ru": -1.45, "Ti": 1.45}, "r²SCAN chemical potentials, in eV from the pure elements'": {"Ru-rich": {"Ru": 0.0, "Ti": -1.7}, "Ti-rich": {"Ru": -1.7, "Ti": 0.0}}}, "values": {"migration barrier, eV": {"r²SCAN": 2.63, "PBEsol": 2.64, "RPBE": 2.42, "optB86b-vdW": 2.57}, "vacancy's formation energy, eV": {"against pure Ti": {"r²SCAN": 3.86, "PBEsol": 3.66, "RPBE": 3.38, "optB86b-vdW": 3.44}, "Ru-rich": {"r²SCAN": 2.16, "PBEsol": 2.15, "RPBE": 1.9, "optB86b-vdW": 1.91}, "Ti-rich": {"r²SCAN": 3.86, "PBEsol": 3.66, "RPBE": 3.38, "optB86b-vdW": 3.44}}, "activation energy with equilibrium vacancies, eV": {"Ru-rich": {"r²SCAN": 5.04, "PBEsol": 5.15, "RPBE": 4.6, "optB86b-vdW": 4.83}, "Ti-rich": {"r²SCAN": 6.74, "PBEsol": 6.66, "RPBE": 6.08, "optB86b-vdW": 6.36}}, "binding energy of the lowest pair, eV": {"r²SCAN": -0.26, "PBEsol": -0.36, "RPBE": -0.28, "optB86b-vdW": -0.35}, "activation energy at a fixed concentration of vacancies, eV": {"r²SCAN": 2.88, "PBEsol": 3.0, "RPBE": 2.7, "optB86b-vdW": 2.92}, "r²SCAN binding energy of a pair 5.31 Å apart, eV": -0.27, "the path's highest hop that moves the guest": {"in which": "the guest moves 2.93 Å", "its top over the lowest pair, eV": {"r²SCAN": 2.09, "PBEsol": 2.13, "RPBE": 1.95, "optB86b-vdW": 2.06}}, "directions": "That barrier is for travel in all three dimensions.", "agreement": "r²SCAN, PBEsol, RPBE and optB86b-vdW put the migration barrier from 2.42 to 2.64 eV, a spread of 8% of r²SCAN's value."}, "rates": {"about": "Each is log₁₀ of a rate in s⁻¹, as ν exp(−E/kT) with that functional's energy. ν is 5.7 THz, the frequency in a sine-shaped well of the limiting hop's r²SCAN height, length and mass. That leaves out the entropy and the number of equivalent hops, which can add two or more decades, and an error of 0.1 eV is 0.75 decades at 400 °C.", "one pair's passages over the highest saddle": {"100 °C": {"r²SCAN": -22.7, "PBEsol": -22.9, "RPBE": -19.9, "optB86b-vdW": -22.0}, "400 °C": {"r²SCAN": -6.9, "PBEsol": -7.0, "RPBE": -5.4, "optB86b-vdW": -6.5}, "800 °C": {"r²SCAN": 0.4, "PBEsol": 0.4, "RPBE": 1.4, "optB86b-vdW": 0.7}}}, "the lowest form, in r²SCAN": {"form": "The guest is on a site of Ti, 0.0 Å from its centre. Empty site: Ti (4.3 Å from the guest).", "guest's nearest atoms' distances, Å": {"Ru": [2.7, 2.7, 2.7, 2.7, 2.71, 2.71, 2.71, 2.71], "Ti": [3.01, 3.01, 3.02, 3.03, 3.03, 3.03]}, "guest's Bader charge, e": 1.58, "guest's Bader volume, Å³": 4.9, "guest's moment, μB": 0.0, "relaxation volume, Å³": -5.9, "atoms around the guest (x y z from it, Å)": "Ru 1.54 1.58 1.55; Ru 1.54 -1.58 1.55; Ru 1.56 -1.56 -1.56; Ru 1.56 1.56 -1.56; Ru -1.57 1.56 1.56; Ru -1.57 -1.56 1.56; Ru -1.56 -1.56 -1.56; Ru -1.56 1.56 -1.56; Ti 0.01 3.01 0.01; Ti 0.01 -3.01 0.01; Ti 3.02 0.00 0.10; Ti 0.09 0.00 3.02; Ti -3.03 0.00 0.00; Ti 0.00 0.00 -3.03"}, "the highest saddle, in r²SCAN": {"on a hop in which": "an atom of Ti moves 2.87 Å", "that atom's nearest atoms' distances, Å": {"Ru": [2.35, 2.35, 2.38, 2.38]}, "guest's nearest atoms' distances, Å": {"Ru": [2.69, 2.69, 2.69, 2.69, 2.73, 2.73, 2.74, 2.74], "Ti": [3.01, 3.04, 3.05, 3.05, 3.07, 3.36]}, "guest's Bader charge, e": 1.58, "guest's Bader volume, Å³": 5.0, "guest's moment, μB": 0.0, "relaxation volume, Å³": 0.0, "atoms around the guest (x y z from it, Å)": "Ru -1.59 -1.50 1.57; Ru 1.59 -1.50 1.57; Ru -1.71 -1.37 -1.56; Ru 1.71 -1.37 -1.56; Ru 1.55 1.62 1.56; Ru -1.55 1.62 1.56; Ru -1.56 1.62 -1.56; Ru 1.56 1.62 -1.56; Ti 0.00 0.03 3.01; Ti 0.00 -0.01 -3.04; Ti -3.05 0.07 0.02; Ti 3.05 0.07 0.02; Ti 0.00 3.07 0.00; Ti 0.00 -2.99 -1.53"}, "path": {"about": "Energies here are r²SCAN's with the quicker settings, over form A, which is the lowest with the final ones. These hops can be repeated without end, and each round advances the guest by 2.17 Å along [1 0 -1] on average.", "forms": {"A": {"energy, eV": 0.0, "form": "The guest is on a site of Ti, 0.0 Å from its centre. Empty site: Ti (4.3 Å from the guest)."}, "B": {"energy, eV": 0.11, "form": "The guest is on a site of Ti, 0.07 Å from its centre. Empty site: Ti (3.0 Å from the guest)."}}, "hops": [{"from": "A", "to": "B", "in which": "an atom of Ti moves 2.87 Å", "top, eV": 2.63}, {"from": "B", "to": "B", "in which": "the guest moves 2.93 Å", "top, eV": 2.07}, {"from": "B", "to": "A", "in which": "an atom of Ti moves 2.87 Å", "top, eV": 2.63}]}, "notes_on_the_results": {"doubts": ["In r²SCAN the guest and a vacancy on the Ti sites still repel by 0.27 eV when 5.31 Å apart. If that comes from the cell's size, that site's solution, binding and activation energies are off by up to as much.", "A host atom's hop limits the path, and atoms can take wrong sites well under its top. Cycles with two host atoms on wrong sites weren't tried, so the barrier is an upper bound."]}, "run_times": ["r²SCAN relaxation of the perfect supercell, in our DFT code (108 atoms): 68 s on 16 vCPUs (AMD EPYC).", "r²SCAN single points at the full cutoff, on the fine mesh with a search for lower electronic states, and on the coarse mesh, in our DFT code, 2 runs (107 to 108 atoms): 961 to 984 s each on 16 vCPUs (AMD EPYC).", "single points in PBEsol, RPBE, optB86b-vdW, in our DFT code, 2 runs (107 to 108 atoms): 192 to 217 s each on 8 vCPUs (AMD EPYC).", "relaxations of a reference crystal or molecule in each functional, in our DFT code, 8 runs (2 atoms): 6 to 15 s each on 8 vCPUs (AMD EPYC).", "a search for forms and paths with the learned potential PET-OMat-S 1.0, which only proposes structures (107 atoms): 434 s on 8 vCPUs (Intel Xeon).", "a stretch of the search for the lowest path, which is many r²SCAN relaxations and elastic bands, in our DFT code (107 atoms): 66 s on one H100.", "r²SCAN single points at the full cutoff, on the fine mesh with a search for lower electronic states, and on the coarse mesh, in our DFT code, 5 runs (107 to 108 atoms): 39 to 53 s each on one H100.", "single points in PBEsol, RPBE, optB86b-vdW, in our DFT code, 2 runs (107 to 108 atoms): 11 to 36 s each on one H100.", "a search for single sites' forms with the learned potential PET-OMat-S 1.0, which only proposes structures, 2 runs (107 to 108 atoms): 45 to 243 s each on 4 vCPUs (AMD EPYC).", "r²SCAN relaxations of one site, in our DFT code, 2 runs (107 to 108 atoms): 137 to 157 s each on 8 vCPUs (AMD EPYC, AMD EPYC 9755)."]}